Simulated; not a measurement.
{"formula": "Mn2Ta9S6", "space_group": "P-62m", "property": "band gap", "method": {"name": "HSE06, without phonons or spin–orbit coupling", "program": "dft", "known_error": "In our tests HSE06 left no gap in two magnets that are measured to have one of about 1 eV or more."}, "notes": ["The calculation keeps the crystal's symmetry, so it could miss a gap that needs orbitals or charges to order, or atoms to pair.", "The remaining notes are on the crystal's structure and ground state.", "r²SCAN can give a metal moments that are too large, or that the real one lacks, and can choose the wrong order."], "caution": "Some of these results are doubtful; see the notes after them.", "values": {"band_gap_eV": 0.0}, "structure": {"cell": {"a": 10.389, "c": 3.277}, "sites": [["Mn", "2c", "1/3", "2/3", 0], ["Ta", "3f", 0.4597, 0, 0], ["Ta", "6k", 0.1986, 0.7367, 0.5], ["S", "3f", 0.7067, 0, 0], ["S", "3g", 0.2779, 0, 0.5]], "relaxed_in": "r²SCAN", "starting_structure": "a guess, made by putting other elements into another crystal's structure, and relaxing or resizing it with learned potentials"}, "ground_state": {"method": "r²SCAN", "program": "dft", "energy_above_hull_meV_per_atom": 35, "band_gap_eV": 0.0, "band_gap_with_spin_orbit_eV": 0.0, "magnetic_order": "antiferromagnetic"}, "notes_on_the_results": {"notes": ["The moments change markedly in HSE06: one on Mn is 2.25 μB, against 0.94 μB in r²SCAN."]}, "run_times": {"this_property": ["HSE06 single point with band energies, 2 runs (34 atoms, 24 k-points, bands at 6 k-points, spin-polarised): 4.6 min each on 32 vCPUs (AMD EPYC).", "PBEsol+U single point, 6 runs (34 atoms, 6 k-points, spin-polarised): 28 to 38 s each on 4 vCPUs (AMD EPYC), summing to 3.5 min.", "PBEsol+U search for the lowest filling of the orbitals (34 atoms, 6 k-points, spin-polarised, light settings): 2.7 min on 4 vCPUs (AMD EPYC).", "Together these used 5.3 vCPU-hours."]}}